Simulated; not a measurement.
{"formula": "AcH3F6", "space_group": "R3m", "property": "refractive index and optical absorption", "method": {"name": "r²SCAN by independent particles, moved to HSE06's gap, without excitons, local fields, phonons or spin–orbit coupling", "program": "dft", "known_error": "In our tests on 54 crystals with direct gaps over 1.2 eV, it missed the refractive index measured below the gap by 3% on average, while Abbe numbers were about a quarter too high, and absorption near the edge was often only half the measured."}, "notes": ["The onsets rest on HSE06's gap, which is too narrow in such halides, and leave out excitons, which lower a real edge and so take back part of that error. In our tests on five, that gap lay from 1.5 eV under the measured edge of absorption to 0.3 above it.", "The remaining notes are on the crystal's structure and ground state.", "The gap of a halide in r²SCAN is typically 25 to 35% too narrow, by our tests."], "caution": "The crystal's structure or ground state is in some doubt; see the notes after the results.", "values": {"refractive_index_at_long_wavelengths": 1.39, "electronic_permittivity": 1.94, "refractive_index_at_589_nm": 1.4, "refractive_index_at_589_nm_by_polarisation": {"across c": 1.4, "along c": 1.39}, "birefringence_at_long_wavelengths": 0.009, "birefringence_at_589_nm": 0.009, "abbe_number": 110, "onset_of_direct_absorption_at_1_per_μm_eV": 9.81, "onset_above_band_gap_eV": 0.33, "onset_of_direct_absorption_at_10_per_μm_eV": 10.74, "direct_absorption_at_589_nm_per_μm": 0, "efficiency_of_an_ideal_solar_cell_0.5_μm_thick_by_direct_absorption_percent": 0.0}, "structure": {"cell": {"a": 10.907, "c": 4.05}, "sites": [["Ac", "3a", 0, 0, 0], ["H", "9b", 0.1494, 0.8506, 0.5749], ["F", "9b", 0.0841, 0.9159, 0.4975], ["F", "9b", 0.2006, 0.7994, 0.6634]], "relaxed_in": "r²SCAN", "starting_structure": "a calculated one from the Alexandria database"}, "ground_state": {"method": "r²SCAN", "program": "dft", "energy_above_hull_meV_per_atom": 68, "magnetic_order": "none"}, "notes_on_the_results": {"notes": ["Every transition is moved up by 1.38 eV, which makes the least direct gap 9.48 eV, as in HSE06. That is also its band gap.", "The transition across r²SCAN's least direct gap, at Γ, is forbidden or nearly so: its Kane energy 2|p|²/m is under 0.01 eV. The first transition at that point whose mean Kane energy is 1 eV or more lies 0.28 eV higher.", "Direct absorption that is under 1 per μm, but can still matter in a thick piece, begins at the least direct gap of 9.48 eV.", "Some polarisation reaches 1 per μm at 9.79 eV, and at 9.88 eV all of them do, a spread of 0.09 eV. By axis, it is first reached at 9.79 eV across c and 9.88 eV along c.", "Up to 16 eV, the mean ε₂, smoothed by 0.1 eV, has a peak of 2.9 at 13.2 eV.", "The remaining notes are on the crystal's structure and ground state.", "The crystal lies 68 meV per atom above another structure of this formula, one from our own calculations in space group Pm-3."]}, "run_times": {"this_property": ["HSE06 single point with band energies (10 atoms, 45 k-points, bands at 3 k-points): 16 s on 16 vCPUs (Intel Xeon).", "r²SCAN single point with independent-particle optics, 2 runs (10 atoms, 128 k-points): 10 s (1 k-point for the optics, 37 empty bands) and 6.8 min (49 empty bands, k·p interpolation between the k-points) on 4 vCPUs (AMD EPYC).", "Together these used 32 vCPU-minutes."]}}